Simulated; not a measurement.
{"formula": "BaNi8As4", "space_group": "I4/m", "property": "Bader charges", "method": {"name": "r²SCAN, with Bader's analysis of the density", "program": "our DFT code", "known_error": "In our tests on over 100 crystals, our DFT code's and VASP's mean charges of an element differed by 0.01 e in the median, and by about 0.3 e at most, in perchlorates, where our DFT code's match a calculation with all the electrons."}, "notes": ["Sites are numbered by element in the order of the structure's list, and are given only where an element's atoms differ by 0.05 e or more.", "A Bader charge is not an oxidation state: in a salt it's usually smaller, and in an alloy it also counts how the atoms share the space.", "Our own script averages the atoms' charges, and gives any maximum of the density on a bond between two like atoms of a non-metal or metalloid to those atoms.", "Electrons between the atoms, as in an electride, count as an atom's unless the density has a maximum there."], "values": {"mean_charges_e": {"Ba": 1.31, "Ni": 0.05, "As": -0.43}, "charges_of_unlike_sites_e": {"Ni1": 0.02, "Ni2": 0.08}, "mean_basin_volumes_Å3": {"Ba": 25.1, "Ni": 11.9, "As": 18.1}}, "structure": {"cell": {"a": 10.197, "c": 3.7}, "sites": [["Ba", "2a", 0, 0, 0], ["Ni", "8h", 0.0138, 0.3743, 0], ["Ni", "8h", 0.2283, 0.6567, 0], ["As", "8h", 0.2335, 0.4217, 0]], "relaxed_in": "r²SCAN", "starting_structure": "a calculated one, made by putting other elements into a structure from the Materials Project or the Crystallography Open Database and relaxing it with the learned potential PET-OMat"}, "ground_state": {"method": "r²SCAN", "program": "our DFT code", "energy_above_hull_meV_per_atom": 18, "magnetic_order": "none"}, "run_times": {"this_property": ["Our DFT code, r²SCAN single point with Bader charges (13 atoms, 648 k-points): 24 s on 16 vCPUs (AMD EPYC)."]}}